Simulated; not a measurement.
{"formula": "Li3In2(PO4)3", "space_group": "R-3", "property": "point defect", "of": {"defect": "In vacancy", "site_is_one_of": [["In", "6c", 0, 0, 0.1544], ["In", "6c", 0, 0, 0.3539]]}, "method": {"name": "r²SCAN supercell at one k-point, searched from several starting structures in PBEsol, corrected for its size, and set against HSE06's band edges", "program": "VASP 6.6.1, with our DFT code for the band edges and the permittivity, and pydefect 0.10.1 for the correction"}, "notes": ["Charges from +3 to −3 were calculated, in a supercell of 120 atoms whose images lie 9.2 Å apart. There, at one mean-value k-point, away from Γ, VASP relaxed 54 defect structures with PBEsol, and then, with r²SCAN, the best at each charge that the defect held. A relaxation stops, often at its first step in the second functional, once it is predicted to gain under 4 meV more in the first or 8 meV in the second, and that gain is counted. One that runs out of steps may have up to 50 meV left. The size correction (after Kumagai and Oba) uses a static permittivity of 6.4 to 7.7 by axis.", "Only the nearest neighbours are listed, so longer bonds may be left out.", "The remaining notes are on the crystal's structure and ground state.", "The gap in r²SCAN is typically 20 to 30% too narrow, by our tests."], "caution": "Some of these results are doubtful; see the notes after them.", "values": {"stable_charges": null, "transition_levels": null, "formation_energy_with_fermi_level_at_valence_band_top_eV": null, "formation_energy_with_fermi_level_in_mid_gap_eV": null}, "structure": {"cell": {"a": 8.535, "c": 23.322}, "sites": [["Li", "18f", 0.0193, 0.3781, 0.2137], ["In", "6c", 0, 0, 0.1544], ["In", "6c", 0, 0, 0.3539], ["P", "18f", 0.0007, 0.7033, 0.2489], ["O", "18f", 0.0051, 0.7988, 0.3033], ["O", "18f", 0.0652, 0.8388, 0.5878], ["O", "18f", 0.0783, 0.5684, 0.8654], ["O", "18f", 0.0931, 0.5645, 0.563]], "relaxed_in": "r²SCAN", "starting_structure": "a calculated one from the Materials Project"}, "ground_state": {"method": "r²SCAN", "program": "our DFT code", "energy_above_hull_meV_per_atom": 8, "magnetic_order": "none"}, "notes_on_the_results": {"notes": ["The band edges are HSE06's, by our DFT code, 5.9 eV apart. Aligned by the mean electrostatic potential, HSE06's valence-band top lies 0.84 eV below r²SCAN's, and its conduction-band bottom 0.32 eV above r²SCAN's, whose gap is 4.75 eV with the supercell's settings. Unless it is said below, a deep level stays put while those edges move, so its depth changes by that edge's shift.", "The defect's levels aren't settled, since at a charge of +1 and −1 a run didn't finish or didn't settle, and at a charge of +3 the whole cell rearranged. Started from the same rearrangement, the perfect supercell gains nothing that matters in PBEsol, so the rearrangement is the defect's own, and reaches too far for this cell.", "The study goes on without counting those runs of the defect, so none of the numbers below is settled. As the Fermi level rises through the gap, the defect's charge goes from +1 to −2, then −3. (+1/−2) isn't settled: at a charge of 0, its hole might trap itself in so polar a crystal, and no distortion that would trap it was calculated. The charge of +1 may not be stable at all, since the state at a charge of 0 may lie lower. (−2/−3) lies 3.13 eV above the valence-band top and 2.79 eV below the conduction-band bottom: its hole traps itself on a pair of O that were 2.48 Å apart. That comes from the closed shell's own orbital, counted from the band edge, which avoids the self-interaction that spreads such a carrier. This level moves with that edge, so HSE06's shift is no part of its depth.", "At a charge of −3, one Li atom nearby moves 1.2 Å towards the site, and then has 4 O at 1.81 to 2.14 Å, while 2 other Li atoms move 0.8 to 1.0 Å towards the site. At a charge of +1, one O atom nearby moves 1.9 Å towards the site, and then has 1 P at 1.47 Å and 1 Li at 1.88 Å, while 5 other O atoms move 1.0 to 1.8 Å, and 4 atoms have between them formed 2 O–O bonds of 1.50 Å. At a charge of −2 the defect has the trapped hole. It is shared by two O, which close from 2.48 to 2.25 Å and hold 63% and 29% of its orbital.", "Formation energy, not settled: 2.57 eV with the Fermi level in mid-gap (5.21 eV at the valence-band top and −6.14 eV at the conduction-band bottom), under the conditions of growth that favour the defect most, with a chemical potential, counted from the element at 0 K, of −3.41 eV for In, in equilibrium with O₂ gas at 1000 K and 1 bar, solid InPO₄ from the Materials Project, solid Li₃PO₄ from the Materials Project and solid LiInP₂O₇ from the Materials Project. Under the conditions that favour it least, it costs 3.27 eV more. Where the energy is below zero, the defect would form until it had moved the Fermi level. These energies put the crystal 8 meV per atom above its competing phases of other formulas, which is within the functional's error, so it is taken as level with them, which narrows the chemical potentials' range or fixes them.", "At a charge of −2 the defect can capture an electron from the conduction-band bottom, which frees 2.79 eV. Its luminescence isn't settled, since its levels aren't, so these numbers are only for information. The atoms then move, by 4.2 amu^½ Å in mass-weighted distance, and give 1.55 eV to phonons, so the emission peaks at 1.24 eV. Of that relaxation, 0.44 eV is the correction for the cell's size, mostly for the ions' polarisation beyond it. The motion and its forces are only those within the cell. By the forces that set off that motion, the phonons' mean energy is 85 meV, and so the Huang–Rhys factor is 18. That makes the band 0.85 eV wide at half its height in the cold, and 0.88 eV at 300 K. The two states' parabolas cross 0.25 eV up, which is the classical barrier to capture without light. Any error in HSE06's gap passes into these energies.", "At a charge of +3, +1, 0 and −1 at least one starting structure didn't settle, or rearranged the whole cell, and is left out. It didn't settle on every site, so a lower one may have been missed. At a charge of −1 or above, the vacancy's holes can bond the anions around it in many ways. So further starting structures brought those anions together, or moved one towards the empty site. The most promising new structures, if any, were also relaxed in r²SCAN, and count where it finds them clearly lower. A still lower one isn't ruled out.", "These further numbers aren't settled. Another state at a charge of +3 isn't counted, since the whole cell rearranged. A state at a charge of 0 isn't counted, since this method can't put a further, loosely held hole on the same footing as the trapped first one. If they are counted, then by r²SCAN's own states, at +3, +2, +1, 0, −1, −2 and −3, without the trapped one, (+3/+1) lies 0.15 eV above the valence-band top, the metastable (0/−1) lies 0.68 eV above the valence-band top and (+1/−1) lies 1.28 eV above the valence-band top. A carrier in a wide orbital is counted from its band edge there, and moves with it from r²SCAN to HSE06. The energy of so spread a hole depends on the cell. At its one k-point, the perfect crystal's highest filled level lies 0.02 eV below the valence-band top.", "Another form of this crystal is 1 meV per atom lower, so this one may be unstable to a distortion that this supercell can't hold."], "on_the_method": {"known_error": "This sort of defect wasn't checked systematically, but donors' levels deeper than 0.1 eV were 0.4 eV from measured ones on average, and anion vacancies' 0.6 eV; formation energies were 0.5 eV off for Schottky and Frenkel pairs, nearly all in halides, and a like calculation of neutral oxygen vacancies was 0.8 eV off."}}, "run_times": {"this_property": ["Our DFT code, r²SCAN single point (40 atoms, 25 k-points): 14 s on 4 vCPUs (AMD EPYC).", "Our DFT code, HSE06 single point with band energies (40 atoms, 16 k-points, bands at 1 k-point): 89 s on 16 vCPUs (Intel Xeon).", "Our DFT code, r²SCAN single point with band energies (40 atoms, 50 k-points, bands at 4 k-points): 9 s on 16 vCPUs (AMD EPYC).", "Our DFT code, r²SCAN DFPT Γ-point phonons, permittivity and Born charges with their ground state (40 atoms, 25 k-points, further k-points of its own for the field's response): 90 s on 16 vCPUs (Intel Xeon).", "pydefect, finite-size charge corrections, 62 runs: 2 to 10 s each on 4 vCPUs, summing to 3.0 min.", "Its runs, timed or not, include those on the perfect crystal, and any on an element, but not those behind its hull of competing phases."]}}